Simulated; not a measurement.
{"conductor": "NiAl (CsCl type)", "boundary": "Σ9 (221)[1-10] symmetric tilt boundary", "disorientation_deg": 38.9, "guest": "Ni in place of Al", "series": ["The resistance that guests add to the Σ9 (221)[1-10] symmetric tilt boundary of NiAl (CsCl type)", "The resistance that Ni adds to conductors' grain boundaries"], "method": "Landauer transmission at zero bias between two semi-infinite perfect crystals, from plane-wave PAW DFT in our DFT code, in r²SCAN, PBEsol and LAK (the meta-GGA of Lebeda, Aschebrock and Kümmel), all on one structure. The junction's potential comes from a slab of 102 atoms, with about 15 Å or more of each crystal, k-points that span 38 Å or more, a Gaussian smearing of 0.1 eV and no search for lower electronic states. Each crystal's potential comes from a bulk run of its own. The plane waves fade out smoothly around 480 eV in r²SCAN, 360 eV in PBEsol and 570 eV in LAK. The conductance per area, G, is averaged over the electrons' energies at 300 K, with the atoms at rest, and is summed over 652 inequivalent k-points in r²SCAN, which the program refined. With G₁ and G₂ the perfect crystals' ballistic conductances, the specific resistance is 1/G − (1/G₁ + 1/G₂)/2, a formula that takes the arriving electrons' directions to be randomised. 1 fΩ m² is 10⁻¹⁵ Ω m². Those sizes and methods are of the cell with 4.06 guests per nm². The clean boundary has the same cutoffs, in its own repeat.", "structure_found_by": "The clean boundary is flat, ordered and at 0 K. 5,180 trials on interatomic potentials, ranked by the learned potential PET-MAD, proposed its forms, at the crystal's own composition. r²SCAN relaxed the best in a periodic bicrystal, whose boundaries are about 14 Å apart, and this is the lowest that ended soundly, or the simplest that ties with it. It was then set between two perfect crystals at r²SCAN's lattice, which were held at the offset of that bicrystal's grains, and r²SCAN relaxed the 20 Å between them again, in a slab with about 7 Å or more of each. At 1.35 guests per nm², a learned potential proposed the guest's sites, r²SCAN relaxed 6 of them, and the lowest sound one was taken. Each denser cell starts from that site in a smaller repeat, with no new search, so it needn't be the lowest form at its coverage, and whether it would form wasn't calculated. Every cell was relaxed as a bicrystal with guests at one of its two boundaries, whose grains could part and slide, and then between perfect crystals as the clean one was. The guests are an ordered array, and not a random one. The dilute guest had no moment over 0.1 μB, so no cell has spin.", "tests": "On 15 ordered grain boundaries in 11 conductors, 25 Å of each crystal in the slab changed the resistance by at most 0.5%. Relaxing a region about 10 Å thicker around each of those boundaries changed its resistance by at most 2%. As a second code, SIESTA with TBtrans repeated 200 of our smaller ordered boundaries in PBEsol, on the same structures and by the same formula. Of those, 95 had a guest, and 183 were drawn at random. It gave no result on 2 more. Our DFT code's whole resistance differed from SIESTA's by a median 1.3%, and by at most 20%. In seven null tests, in which the guest was the host's own atom in a shaken supercell, the resistance came within 1.5% of the clean boundary's, and our margin for a real change is twice that. Without the refined run, what the guests add in the main method moved by a median 0.2% of the clean boundary's resistance, and by at most 3%, in 51 cells of 19 cases. A null test at copper's coherent twin was then 3.6% off, so without that run the margin is 7% at a boundary that reflects under a tenth.", "lab_check": "We found no usable measurement of what a known amount of an impurity adds to a boundary's resistance. On elemental metals' clean boundaries this method missed its lab check, as in earlier studies, since real polycrystals resisted up to several times as much.", "doubts": ["Some of these results are doubtful; see the notes after them."], "the_dilute_site": {"about": "In r²SCAN, PBEsol and RPBE, on r²SCAN's structures, scaled to each method's lattice, at a fixed length and at 0 K. A negative energy favours the boundary over the guest's lowest such site in the bulk. In 20 tests, twice the area moved such an energy by about 0.04 eV on average (3 to 6% of the mean size), and by 0.2 eV at most. The lab check above isn't of these energies.", "sort": "in place of Al", "distance_from_the_boundary's_plane_A": 0.14, "segregation_energy_eV": {"r²SCAN": -0.28, "PBEsol": -0.26, "RPBE": -0.25}}, "by_coverage": [{"guests_per_nm2": 1.35, "guests'_spacing_along_their_rows_and_between_those_A": [8.6, 8.6], "doubts": ["Some of these results are doubtful; see the notes after them."], "results": {"r²SCAN": {"specific_resistance_fOhm_m2": 1.18, "conductance_per_fOhm_m2": 0.4712, "perfect_crystal's_ballistic_conductance_per_fOhm_m2": 1.06, "percent_of_channels_reflected": 55.6, "program's_estimate_of_the_k_sum's_error_in_the_conductance_percent": 0.7}, "PBEsol": {"specific_resistance_fOhm_m2": 1.13, "conductance_per_fOhm_m2": 0.4835, "perfect_crystal's_ballistic_conductance_per_fOhm_m2": 1.06, "percent_of_channels_reflected": 54.6, "program's_estimate_of_the_k_sum's_error_in_the_conductance_percent": 0.7}, "LAK": {"specific_resistance_fOhm_m2": 1.25, "conductance_per_fOhm_m2": 0.4563, "perfect_crystal's_ballistic_conductance_per_fOhm_m2": 1.06, "percent_of_channels_reflected": 56.9, "program's_estimate_of_the_k_sum's_error_in_the_conductance_percent": 0.7}}, "clean_boundary's_specific_resistance_fOhm_m2": {"r²SCAN": 1.11, "PBEsol": 1.06, "LAK": 1.18}, "added_resistance_fOhm_m2": {"r²SCAN": 0.06, "PBEsol": 0.07, "LAK": 0.07}, "added_as_percent_of_the_clean": {"r²SCAN": 6, "PBEsol": 6, "LAK": 6}, "agreement": "All 3 methods with a value have it raise the resistance, by 6%.", "in_r²SCAN": {"guest's_neighbours_within_1.25_times_its_shortest_bonds_A": {"Ni": [2.35, 2.39, 2.39, 2.41, 2.6, 2.6], "Al": [2.4, 2.69, 2.77, 2.77, 2.77, 2.77]}, "widening_over_the_clean_boundary_A": -0.05, "grains'_slide_from_the_start_A": 0.01, "largest_change_in_a_distance_under_3.5_A_from_the_start_A": 0.03, "guest's_Bader_charge_e": -0.62}, "notes_on_the_results": {"doubts": ["In r²SCAN and PBEsol and LAK this cell or the clean one lacks the second, refined self-consistent run, so their difference is less sure."]}}, {"guests_per_nm2": 4.06, "guests'_spacing_along_their_rows_and_between_those_A": [4.0, 6.1], "doubts": ["Some of these results are doubtful; see the notes after them."], "results": {"r²SCAN": {"specific_resistance_fOhm_m2": 1.21, "conductance_per_fOhm_m2": 0.4652, "perfect_crystal's_ballistic_conductance_per_fOhm_m2": 1.06, "percent_of_channels_reflected": 56.1, "program's_estimate_of_the_k_sum's_error_in_the_conductance_percent": 0.7}, "PBEsol": {"specific_resistance_fOhm_m2": 1.16, "conductance_per_fOhm_m2": 0.4766, "perfect_crystal's_ballistic_conductance_per_fOhm_m2": 1.06, "percent_of_channels_reflected": 55.2, "program's_estimate_of_the_k_sum's_error_in_the_conductance_percent": 0.7}, "LAK": {"specific_resistance_fOhm_m2": 1.27, "conductance_per_fOhm_m2": 0.4508, "perfect_crystal's_ballistic_conductance_per_fOhm_m2": 1.06, "percent_of_channels_reflected": 57.3, "program's_estimate_of_the_k_sum's_error_in_the_conductance_percent": 0.7}}, "clean_boundary's_specific_resistance_fOhm_m2": {"r²SCAN": 1.11, "PBEsol": 1.06, "LAK": 1.18}, "added_resistance_fOhm_m2": {"r²SCAN": 0.09, "PBEsol": 0.1, "LAK": 0.09}, "added_as_percent_of_the_clean": {"r²SCAN": 8, "PBEsol": 9, "LAK": 8}, "agreement": "All 3 methods with a value have it raise the resistance, by 8% to 9%.", "in_r²SCAN": {"guest's_neighbours_within_1.25_times_its_shortest_bonds_A": {"Ni": [2.34, 2.39, 2.39, 2.42, 2.6, 2.6], "Al": [2.39, 2.68, 2.78, 2.78, 2.84, 2.84]}, "widening_over_the_clean_boundary_A": -0.14, "grains'_slide_from_the_start_A": 0.04, "largest_change_in_a_distance_under_3.5_A_from_the_start_A": 0.16, "guest's_Bader_charge_e": -0.6}, "notes_on_the_results": {"doubts": ["In r²SCAN and PBEsol and LAK this cell or the clean one lacks the second, refined self-consistent run, so their difference is less sure."]}}], "the_boundary": {"about": "In r²SCAN, for the clean boundary in the periodic bicrystal. A bond joins unlike atoms within 3.1 Å. An atom is disturbed if its neighbours lie, as a root mean square, over a tenth of the shortest bond from their places in either grain.", "lattice_constants_A": [2.864, 2.864, 2.864], "energy_J_m2": 1.198, "excess_volume_A3_per_A2": 0.5, "repeat's_area_A2": 24.6, "the_boundary's_plane_is": "no mirror or glide plane", "disturbed_atoms_per_nm2": 61.0, "net_bonds_missing_per_nm2": 24.4, "shortest_distances_A": {"bicrystal": {"Al–Al": 2.65, "Al–Ni": 2.34, "Ni–Ni": 2.4}, "bulk": {"Al–Al": 2.86, "Al–Ni": 2.48, "Ni–Ni": 2.86}}}, "structure_at_4.06_guests_per_nm2": {"guest's_place_among_the_atoms_between_counted_from_0": 19, "repeat_in_the_plane_A": [[4.05, 0.0, 0.0], [2.025, 6.075, 0.0]], "lower_crystal": {"fills_the_heights_below_A": 4.279, "vectors_A": [[4.05, 0.0, 0.0], [-2.025, 6.075, 0.0], [0.0, -2.7, 0.9546]], "atoms_A": [["Ni", 2.025, 4.866, 4.518], ["Al", 2.025, 4.191, 6.904]]}, "atoms_between_A": [["Ni", 2.025, 4.867, 4.514], ["Al", 4.05, 3.517, 4.997], ["Ni", 2.025, 2.162, 5.467], ["Al", 4.05, 0.819, 5.959], ["Ni", 4.05, 5.552, 6.42], ["Al", 2.025, 4.193, 6.897], ["Ni", 4.05, 2.851, 7.388], ["Al", 2.025, 1.5, 7.852], ["Ni", 4.05, 0.127, 8.365], ["Al", 4.05, 4.859, 8.777], ["Ni", 2.025, 3.541, 9.3], ["Al", 4.05, 2.118, 9.773], ["Ni", 2.025, 0.747, 10.145], ["Al", 2.025, 5.598, 10.995], ["Ni", 4.05, 4.124, 11.054], ["Al", 2.025, 2.824, 11.639], ["Ni", 4.05, 1.765, 12.302], ["Ni", 2.025, 0.126, 12.44], ["Al", 4.05, 3.951, 13.487], ["Ni", 2.025, 5.843, 13.66], ["Al", 2.025, 1.701, 14.119], ["Ni", 2.025, 3.923, 14.991], ["Ni", 4.05, 5.544, 15.267], ["Al", 4.049, 0.562, 15.91], ["Ni", 2.024, 1.911, 16.488], ["Al", 4.049, 3.339, 16.51], ["Ni", 2.024, 4.574, 17.331], ["Al", 4.049, 5.949, 17.752], ["Ni", 4.05, 1.309, 18.228], ["Al", 2.025, 2.619, 18.758], ["Ni", 4.05, 3.955, 19.152], ["Al", 2.025, 5.321, 19.655], ["Ni", 2.025, 0.591, 20.134], ["Al", 4.05, 1.938, 20.626], ["Ni", 2.025, 3.297, 21.114], ["Al", 4.05, 4.638, 21.558], ["Ni", 2.025, 5.975, 22.05], ["Al", 2.025, 1.257, 22.526], ["Ni", 4.05, 2.611, 22.999], ["Al", 2.025, 3.957, 23.488]], "upper_crystal": {"fills_the_heights_above_A": 23.72, "vectors_A": [[-4.05, 0.0, 0.0], [2.025, -6.075, 0.0], [0.0, 2.7, 0.9546]], "atoms_A": [["Ni", 4.05, 1.256, 18.231], ["Al", 4.05, 1.931, 20.617]]}}, "notes_on_the_results": {"doubts": ["Few or none of the search's random starts led straight to this form, so a lower one may well exist."]}, "run_times": ["r²SCAN relaxation between two leads, in our DFT code (70 atoms): 10 s on one H200.", "r²SCAN relaxation of a bicrystal and its third vector, in our DFT code, 2 runs (168 atoms): 56 to 66 s each on 32 vCPUs (AMD EPYC, AMD EPYC 9755).", "r²SCAN relaxation between two leads, in our DFT code, 2 runs (70 to 213 atoms): 81 to 491 s each on 32 vCPUs (Intel Xeon).", "r²SCAN transmission in our DFT code (309 atoms): 266 s on one H100.", "PBEsol transmission in our DFT code (309 atoms): 204 s on one H100.", "LAK transmission in our DFT code (309 atoms): 400 s on one H100.", "r²SCAN transmission in our DFT code, 2 runs (102 atoms): 524 to 1,127 s each on 32 vCPUs (AMD EPYC 9755).", "PBEsol transmission in our DFT code, 2 runs (102 atoms): 582 to 1,059 s each on 32 vCPUs (AMD EPYC 9755, Intel Xeon).", "LAK transmission in our DFT code, 2 runs (102 atoms): 718 to 1,379 s each on 32 vCPUs (AMD EPYC 9755, Intel Xeon).", "r²SCAN relaxation of a bicrystal and its third vector, in our DFT code, 2 runs (56 atoms): 34 to 112 s each on 16 vCPUs (AMD EPYC 9755, Intel Xeon 6975P-C)."]}